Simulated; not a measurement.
{"formula": "AgCoS2", "space_group": "R-3m", "property": "relaxed structure and formation energy", "method": {"name": "r²SCAN", "program": "dft", "known_error": "On compounds other than oxides and halides in our tests, it missed measured formation enthalpies by 0.06 eV per atom and volumes by 1.6% on average. Its competing phases and elements may have used any of our builds. Put on one zero, their energies agreed within 0.13 meV per atom in nine of ten, but about one magnetic run in fifty ended in another state."}, "notes": ["The hull is built from a list of measured and predicted phases of these elements, in the same method. Most of those were relaxed by a learned potential and then loosely by DFT, which in a few left the potential's cell as it was.", "In our tests the cohesive energies of 22 transition metals missed by 0.4 eV per atom on average, and a compound carries its elements' errors in proportion.", "Our list of phases has no other structure of this formula, so none was compared.", "r²SCAN puts Cu's and Ag's filled d levels too high, so such a compound's gap is typically 0.6 to 1.1 eV too narrow, and can close."], "caution": "Some of these results are doubtful; see the notes after them.", "structure": {"cell": {"a": 3.349, "c": 21.201}, "sites": [["Ag", "3a", 0, 0, 0], ["Co", "3b", 0, 0, 0.5], ["S", "6c", 0, 0, 0.1125]], "relaxed_in": "r²SCAN", "before_relaxation": {"source": "a guess, made by putting other elements into a known structure and scaling its cell", "space_group": "P2_1/m", "cell": {"a": 5.944, "b": 3.425, "c": 7.147, "beta": 106.07}, "sites": [["Ag", "2e", 0.2166, 0.25, 0.0015], ["Co", "2e", 0.75, 0.25, 0.4963], ["S", "2e", 0.1347, 0.25, 0.6673], ["S", "2e", 0.3579, 0.25, 0.3355]]}}, "values": {"formation_energy_eV_per_atom": -0.404, "energy_above_hull_meV_per_atom": 0, "cohesive_energy_eV_per_atom": 3.78, "band_gap_eV": 0.63, "gap_is_direct": false, "least_direct_gap_eV": 1.23, "density_g_per_cm3": 5.59, "volume_Å3_per_atom": 17.16, "magnetic_order": "none", "dimensions_of_bonding": 3, "is_polar": false, "nearest_neighbours_Å": {"Co–S": 2.25, "Ag–S": 2.38}, "neighbours": {"Ag": "2 S at 2.38 Å (180° apart)", "Co": "6 S at 2.25 Å [CoS₆ octahedron, angles 84 to 96°]", "S": "3 Co at 2.25 Å and 1 Ag at 2.38 Å"}, "shortest_distances_of_other_pairs_Å": {"Ag–Ag": 3.35, "Co–Co": 3.35}, "lowest_mixture_of_other_formulas": [{"formula": "Co3S4", "space_group": "Fd-3m", "share_of_atoms": 0.438, "formation_energy_eV_per_atom": -0.541, "structure_is_from": "the Materials Project"}, {"formula": "Ag2S", "space_group": "Cmcm", "share_of_atoms": 0.375, "formation_energy_eV_per_atom": -0.125, "structure_is_from": "the Materials Project"}, {"formula": "CoS2", "space_group": "Pa-3", "share_of_atoms": 0.188, "formation_energy_eV_per_atom": -0.46, "structure_is_from": "the Materials Project"}], "energy_above_that_mixture_meV_per_atom": -35}, "notes_on_the_results": {"notes": ["DFT reaches this structure both by itself and after a learned potential has taken the relaxation's first steps. No distortion of lower symmetry was looked for, except any that an order of spins or orbitals brings, so the crystal may be unstable against one.", "With a gap as narrow as this crystal's, r²SCAN can put the wrong valley lowest, as it does in Ge.", "The crystal's relaxation began in space group P2_1/m with 8 atoms in the primitive cell, and ended within 0.03 Å of the higher symmetry of space group R-3m.", "Through its 6 S, Co shares edges with 6 Co. That count leaves out Ag.", "The formation energy is relative to fcc Ag, ferromagnetic fcc Co (lower in r²SCAN than its usual form) and orthorhombic S₈.", "The relaxed crystal is itself among the listed phases, one from OQMD.", "No lower state came from starting with parallel or opposed spins.", "The band gap is indirect, from a point near k = (0.05, 0, 1.4) to a point near k = (0, 0.3, 0.87). The least direct gap lies at a point near k = (0.03, 0.27, 0.87). Here k is in the reciprocal axes of the conventional cell."]}, "run_times": {"relaxation_and_ground_state": ["The learned potential PET-OMat, first guess at the structure, which DFT may not use (8 atoms): 10 s on 4 vCPUs (AMD EPYC).", "r²SCAN single point, 18 runs: from 3 s (4 atoms, 256 k-points, light settings) to 39 s (8 atoms, 200 k-points, spin-polarised, light settings) on 4 vCPUs, summing to 4.5 min.", "r²SCAN single point, 4 runs (spin-polarised, light settings): from 7 s (8 atoms, 240 k-points) to 20 s (16 atoms, 120 k-points) on 16 vCPUs (AMD EPYC), summing to 52 s.", "r²SCAN relaxation, 2 runs (8 atoms): 6 s (280 k-points, 3 steps) and 7 s (140 k-points, 6 steps) on 16 vCPUs (AMD EPYC).", "r²SCAN relaxation, 3 runs: from 6 s (4 atoms, 338 k-points, 2 steps) to 13 s (8 atoms, 120 k-points, 5 steps) on 4 vCPUs (AMD EPYC), summing to 26 s.", "r²SCAN single point with band energies, 3 runs (4 atoms, 432 k-points): from 6 s (bands at 44 k-points) to 7 s (bands at 209 k-points) on 4 vCPUs (AMD EPYC), summing to 19 s.", "Together these used 39 vCPU-minutes."]}}